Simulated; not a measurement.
{"material": "amorphous Fe₇₇B₂₃", "nominal_atomic_percent": {"B": 23.0, "Fe": 77.0}, "how_its_cells_were_made": "The learned potential PET-OMat-S 1.0 cooled 4 melts of about 100 atoms (starting temperature 2400 to 2600 K) at 66 to 72 K/ps, with its pressure corrected to DFT's, to 45% of their starting temperature, and then to 300 K in a few ps. VASP, in r²SCAN at one k-point, with collinear spin from a ferromagnetic start, then relaxed each glass's atoms and volume at 0 K. So fast a quench leaves more disorder than a real glass has, and the composition may really crystallise or unmix.", "cell": "Number 2 of 4. One cell's values scatter about the glass's.", "atoms_in_the_cell": {"B": 24, "Fe": 79}, "structure": {"method": "A learned potential's quench, relaxed in r²SCAN by VASP.", "cubic_cell_side_angstrom": 10.204, "positions_angstrom": {"B": [[8.28, 0.19, 4.86], [10.11, 3.64, 6.22], [7.31, 8.84, 6.62], [6.64, 4.01, 1.76], [3.48, 0.4, 1.62], [8.77, 8.81, 1.73], [9.97, 5.15, 7.19], [4.39, 2.17, 9.02], [9.46, 7.99, 8.22], [2.62, 4.52, 0.16], [9.88, 7.62, 5.07], [3.13, 8.28, 3.95], [7.02, 3.77, 3.5], [0.76, 0.42, 6.08], [2.46, 7.79, 2.32], [0.32, 5.0, 3.26], [4.97, 6.61, 1.57], [4.99, 5.76, 4.9], [6.04, 9.22, 2.92], [9.4, 2.25, 0.6], [2.36, 0.14, 6.83], [4.45, 7.27, 7.45], [1.86, 5.25, 4.36], [7.01, 4.22, 8.94]], "Fe": [[9.47, 9.11, 9.99], [2.55, 1.09, 4.93], [9.23, 1.66, 6.45], [3.92, 9.19, 5.81], [6.26, 5.76, 7.82], [4.27, 8.59, 1.8], [10.11, 0.59, 1.7], [3.61, 2.33, 0.65], [3.16, 6.74, 5.7], [8.47, 4.03, 0.35], [4.3, 4.87, 6.73], [8.36, 5.02, 2.48], [2.87, 6.56, 0.69], [6.08, 3.92, 5.34], [1.83, 9.85, 0.33], [3.5, 6.22, 3.22], [4.29, 0.9, 7.34], [4.68, 4.6, 9.35], [10.16, 3.11, 2.34], [2.18, 4.29, 2.31], [0.69, 9.6, 7.94], [1.56, 8.88, 5.41], [2.81, 3.51, 8.46], [6.11, 2.89, 0.18], [0.79, 7.1, 6.98], [7.38, 5.85, 4.7], [5.78, 5.33, 3.08], [4.76, 1.9, 5.24], [4.19, 10.0, 9.88], [4.89, 7.42, 9.68], [3.61, 4.05, 4.45], [2.22, 1.87, 2.61], [1.51, 2.2, 6.72], [4.35, 0.1, 3.58], [7.75, 8.26, 4.55], [4.39, 4.56, 1.45], [5.73, 3.07, 7.68], [6.98, 7.37, 2.32], [8.03, 2.36, 8.66], [1.29, 7.09, 3.82], [0.05, 3.29, 8.27], [6.88, 1.12, 6.74], [7.76, 10.2, 2.85], [10.0, 5.52, 5.16], [8.87, 3.55, 4.45], [7.99, 0.77, 0.43], [1.16, 3.32, 4.52], [8.74, 6.95, 0.57], [8.7, 5.58, 8.76], [7.38, 7.69, 8.66], [1.04, 7.56, 9.43], [6.12, 9.85, 5.08], [5.64, 9.08, 7.84], [8.07, 4.11, 6.82], [9.33, 9.3, 6.19], [10.16, 1.13, 9.3], [1.22, 2.91, 0.29], [7.17, 1.85, 4.42], [10.18, 1.18, 4.2], [6.7, 8.97, 0.4], [6.56, 5.7, 0.4], [8.22, 9.98, 8.24], [0.62, 8.15, 1.54], [0.93, 5.23, 9.05], [9.28, 6.97, 3.06], [2.96, 8.68, 8.06], [0.46, 5.54, 1.2], [2.99, 6.17, 8.4], [5.96, 7.34, 6.12], [5.68, 0.73, 1.62], [1.78, 4.73, 6.55], [9.82, 9.17, 3.64], [1.93, 9.72, 2.93], [2.37, 1.18, 8.76], [5.17, 7.7, 3.96], [7.89, 2.37, 2.18], [8.52, 6.87, 6.64], [6.11, 0.88, 9.15], [5.2, 2.73, 2.88]]}}, "density": {"method": "The volume that VASP's r²SCAN gave after the learned potential's quench.", "known_error": "Against 31 measured amorphous metals it was 3% high on average, and its root-mean-square error in a change was 9%.", "g_per_cm3": 7.3}}